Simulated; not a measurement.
{"formula": "FeRh2Ir8", "space_group": "C2/m", "property": "electric field gradients and quadrupole couplings", "method": {"name": "r²SCAN", "program": "dft", "known_error": "These runs use the DFT code's usual PAW data, as the ground state did."}, "notes": ["The gradients are for atoms at rest. Vzz is the tensor's principal value of largest size. A coupling is the size of eQVzz/h, for the isotope's tabulated quadrupole moment Q (Stone, IAEA, INDC(NDS)-0833, 2021). A site's number counts its element's sites in the structure's order.", "Spin–orbit coupling is left out, which can move the gradients at and beside Ir. In our tests it moved some heavy elements' by next to nothing, and Bi's in Bi₂Se₃ by over half.", "The gradients are those of the magnetic state, whose order, uneven filling of the orbitals or slight distortion can give a site a gradient or an asymmetry that the structure's symmetry forbids. Where it makes a site's atoms differ, the largest is given. An NQR line leaves out the hyperfine field of that order, which would split it.", "The remaining notes are on the crystal's structure and ground state.", "r²SCAN puts the magnetic metals Cr, Fe and Co too low in energy beside many of their compounds, so one that has been made can seem unstable, most of all where that element is among its competing phases.", "r²SCAN can give a metal moments that are too large, or that the real one lacks, and can choose the wrong order."], "caution": "Some of these results are doubtful; see the notes after them.", "structure": {"cell": {"a": 13.775, "b": 3.823, "c": 6.041, "beta": 105.24}, "sites": [["Fe", "2a", 0, 0, 0], ["Rh", "4i", 0.2726, 0, 0.3614], ["Ir", "4i", 0.0903, 0, 0.4542], ["Ir", "4i", 0.1806, 0, 0.9081], ["Ir", "4i", 0.3641, 0, 0.8192], ["Ir", "4i", 0.4557, 0, 0.2701]], "relaxed_in": "r²SCAN", "starting_structure": "a calculated one from the Alexandria database"}, "values": {"sites": {"Fe": {"Vzz_1e21_V_per_m2": 0.18, "asymmetry": 0.34}, "Rh": {"Vzz_1e21_V_per_m2": null}, "Ir1": {"Vzz_1e21_V_per_m2": -1.48, "asymmetry": 0.38, "Vzz_axis": "along b", "isotope": "191Ir", "quadrupole_coupling_size_MHz": 29.2, "highest_NQR_line_MHz": 14.9}, "Ir2": {"Vzz_1e21_V_per_m2": 2.9, "asymmetry": 0.72, "Vzz_axis": "along its bonds to Ir and Rh", "isotope": "191Ir", "quadrupole_coupling_size_MHz": 57.2, "highest_NQR_line_MHz": 31.0}, "Ir3": {"Vzz_1e21_V_per_m2": -3.62, "asymmetry": 0.97, "Vzz_axis": "at 55° to its shortest bond (to Ir)", "isotope": "191Ir", "quadrupole_coupling_size_MHz": 71.4, "highest_NQR_line_MHz": 40.9}, "Ir4": {"Vzz_1e21_V_per_m2": -4.2, "asymmetry": 0.3, "Vzz_axis": "at 46° to its shortest bond (to Ir)", "isotope": "191Ir", "quadrupole_coupling_size_MHz": 82.8, "highest_NQR_line_MHz": 42.0}}}, "ground_state": {"method": "r²SCAN", "program": "dft", "energy_above_hull_meV_per_atom": 19, "magnetic_order": "antiferromagnetic"}, "notes_on_the_results": {"notes": ["In 10²¹ V/m², Vzz comes out as −0.44 (asymmetry 0.58) at Rh. That isn't given as a value, since it changes much with the k-points.", "At Ir1, a coarser mesh of k-points changes the gradient by 13%.", "At Ir2, a coarser mesh of k-points changes the gradient by 7%.", "At Ir3, a coarser mesh of k-points changes the gradient by 7%.", "At Ir4, a coarser mesh of k-points changes the gradient by 6%.", "By Löwdin's projections in the DFT code, Ir2's d orbitals hold 7.88 electrons, and dxy + dx²−y² − (dxz + dyz)/2 − dz² is +0.05, with z along the axis of Vzz; Ir3's d orbitals hold 7.88 electrons, and dxy + dx²−y² − (dxz + dyz)/2 − dz² is +0.04, with z along the axis of Vzz; Ir4's d orbitals hold 7.90 electrons, and dxy + dx²−y² − (dxz + dyz)/2 − dz² is +0.04, with z along the axis of Vzz. These counts move charge from anions to cations, so they compare only between sites with like neighbours, and to about 0.03 electron. A positive imbalance makes Vzz more positive, but uneven p orbitals, which aren't counted, often outweigh it.", "The gradient at Ir1, Ir2, Ir3 and Ir4 is less sure than the known error says.", "At Fe, a coarser mesh of k-points may change the gradient by up to a quarter, or by 0.04 × 10²¹ V/m² where it is small.", "Where the asymmetry is near 1, Vzz's sign and axis say little."]}, "run_times": {"this_property": ["r²SCAN single point with electric field gradients (22 atoms, 735 k-points, spin-polarised): 7.2 min on 16 vCPUs (Intel Xeon).", "r²SCAN single point with electric field gradients on a coarser k-mesh as a check (22 atoms, 300 k-points, spin-polarised): 4.0 min on 16 vCPUs (Intel Xeon).", "r²SCAN single point (22 atoms, 320 k-points, spin-polarised): 3.0 min on 16 vCPUs (AMD EPYC).", "Together these used 3.8 vCPU-hours."]}}